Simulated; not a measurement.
{"formula": "Ag3Pt3Te8", "space_group": "R-3m", "property": "Bader charges", "method": {"name": "r²SCAN+rVV10, with Bader's analysis of the density", "program": "our DFT code", "known_error": "In our tests on over 100 crystals, our DFT code's and VASP's mean charges of an element differed by 0.01 e in the median, and by about 0.3 e at most, in perchlorates, where our DFT code's match a calculation with all the electrons."}, "notes": ["Sites are numbered by element in the order of the structure's list, and are given only where an element's atoms differ by 0.05 e or more.", "A Bader charge is not an oxidation state: in a salt it's usually smaller, and in an alloy it also counts how the atoms share the space.", "Our own script averages the atoms' charges, and gives any maximum of the density on a bond between two like atoms of a non-metal or metalloid to those atoms.", "Electrons between the atoms, as in an electride, count as an atom's unless the density has a maximum there.", "The values leave out spin–orbit coupling."], "structure": {"cell": {"a": 8.135, "c": 19.845}, "sites": [["Ag", "3a", 0, 0, 0], ["Ag", "6c", 0, 0, 0.3784], ["Pt", "9d", 0.5, 0, 0.5], ["Te", "6c", 0, 0, 0.2359], ["Te", "18h", 0.1522, 0.8478, 0.0921]], "relaxed_in": "r²SCAN+rVV10", "starting_structure": "a calculated one from the Alexandria database"}, "values": {"mean_charges_e": {"Ag": 0.09, "Pt": -0.36, "Te": 0.1}, "charges_of_unlike_sites_e": {"Ag1": 0.13, "Ag2": 0.07, "Te1": 0.19, "Te2": 0.07}, "mean_basin_volumes_Å3": {"Ag": 23.4, "Pt": 20.9, "Te": 30.8}}, "ground_state": {"method": "r²SCAN+rVV10", "program": "our DFT code", "energy_above_hull_meV_per_atom": 110, "magnetic_order": "none"}, "run_times": {"this_property": ["Our DFT code, r²SCAN+rVV10 single point with Bader charges (14 atoms, 6×6×6 k-mesh): 31 s on 16 vCPUs (Intel Xeon)."]}}